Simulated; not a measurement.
{"formula": "Ba3La4O9", "space_group": "R3", "property": "surface energy and band edges", "of": {"face": "(1 0 -1 4)", "terminations": ["O, with La at 0.18 Å and O at 0.75 Å beneath it as cut", "O, with Ba at 0.49 Å beneath it as cut"]}, "method": {"name": "r²SCAN on a slab", "program": "dft"}, "notes": ["Those differ slightly, which adds to the error of any difference between the runs, and can by itself fail a check.", "The cut breaks 10.8 La–O (2.32 to 2.72 Å) and 4.1 Ba–O (2.60 to 2.92 Å) bonds per nm², for the two new faces together.", "The slab's two sides differ, so its energy and stress are their means, and any pair of numbers is in the order of the terminations.", "The slab is bare and stoichiometric. A learned potential (PET-OMat) chose its cut.", "The remaining notes are on the crystal's structure and ground state.", "The gap in r²SCAN is typically 20 to 30% too narrow, by our tests."], "caution": "Some of these results are doubtful; see the notes after them.", "structure": {"cell": {"a": 6.364, "c": 27.08}, "sites": [["Ba", "3a", 0, 0, 0], ["Ba", "3a", 0, 0, 0.1722], ["Ba", "3a", 0, 0, 0.5729], ["La", "3a", 0, 0, 0.305], ["La", "3a", 0, 0, 0.4324], ["La", "3a", 0, 0, 0.7401], ["La", "3a", 0, 0, 0.8691], ["O", "9b", 0.0183, 0.6154, 0.0333], ["O", "9b", 0.0732, 0.3376, 0.92], ["O", "9b", 0.0776, 0.7357, 0.4791]], "relaxed_in": "r²SCAN", "starting_structure": "a calculated one from the Alexandria database", "slab": {"atoms": 80, "thickness_A": 21.4, "surface_cell": {"a": 6.36, "b": 11.64, "gamma": 90.0}}}, "values": {"mean_surface_energy_J_per_m2": null, "ionisation_energy_eV": null, "electron_affinity_eV": null}, "ground_state": {"method": "r²SCAN", "program": "dft", "energy_above_hull_meV_per_atom": 55, "magnetic_order": "none"}, "notes_on_the_results": {"notes": ["As cut, the slab has an electric field inside, from a polar cut or from charge that passes between its sides, and it wasn't relaxed. Another termination of this face needn't have one. Such a field tilts a slab's levels, and makes its energy depend on its thickness. So its figures are unreliable, and none is given as a value."], "on_the_method": {"known_error": "None applies, since it gives no value."}}, "run_times": {"this_property": ["The learned potential PET-OMat, first guess at the structure, which DFT may not use (16 atoms): 8 s on 4 vCPUs (Intel Xeon).", "The learned potential PET-OMat, screening and relaxations of candidate slabs, 6 runs (at most 128 atoms): from 1.7 min (1 face) to 11 min (15 faces) on 16 vCPUs (AMD EPYC), summing to 26 min.", "r²SCAN single point, 2 runs (48 atoms, cell with vacuum): 77 s (16 k-points) and 3.3 min (81 k-points) on 16 vCPUs (AMD EPYC).", "r²SCAN single point, 4 runs (16 atoms): from 25 s (48 k-points) to 35 s (60 k-points) on 4 vCPUs (AMD EPYC), summing to 1.9 min.", "r²SCAN single point, 20 runs: from 20 s (32 atoms, 30 k-points) to 8.6 min (96 atoms, 30 k-points, cell with vacuum) on 16 vCPUs (AMD EPYC), summing to 54 min.", "r²SCAN single point, 3 runs (cell with vacuum): from 7.2 min (128 atoms, 27 k-points) to 8.7 min (160 atoms, 25 k-points) on 32 vCPUs (AMD EPYC), summing to 24 min.", "r²SCAN single point (16 atoms, 648 k-points): 53 s on 16 vCPUs (AMD EPYC).", "r²SCAN single point, 3 runs: from 12 s (16 atoms, 44 k-points) to 70 s (32 atoms, 28 k-points) on 4 vCPUs, summing to 1.9 min.", "r²SCAN single point with band energies (16 atoms, 25 k-points, bands at 1 k-point): 10 s on 4 vCPUs (AMD EPYC).", "HSE06 single point with band energies (16 atoms, 25 k-points, bands at 2 k-points): 17 s on 16 vCPUs (AMD EPYC).", "Together these used 36 vCPU-hours.", "These runs were for 11 cuts of its faces together."]}}